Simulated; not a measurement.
{"step": "SiBr2Cl* → SiBr2* + Cl*", "face": "C54-TiSi₂(111)", "about": "Part of a network of reactions for the thermal atomic layer deposition of TiSi2 on itself. The slab was cut from the crystal at rev-vdW-DF2's lattice (a = 4.805, b = 8.267, c = 8.541 Å), and is 6.9 Å thick, with its lowest 42% of atoms held and Si outermost. In rev-vdW-DF2 it had the lowest surface energy of 26 endings of 9 low-index faces that aren't polar, each in its smallest cell, at chemical potentials midway between those of the film's equilibria with its two neighbouring solids. In rev-vdW-DF2's tests of this slab with Cl, CO and an adatom, a finer k-mesh than the energies' moved an energy of adsorption by up to 0.01 eV (1.1%), a wider cell (where the site was the same) by 0.006 eV (0.5%), and more held layers by 0.04 eV (3.5%), where the percentages are of those energies' mean size. The film is taken to be this form of the crystal, though it may grow in another, or be amorphous.", "method": "Plane-wave PAW DFT in our DFT code. rev-vdW-DF2 made the structures and vibrations, from starts that learned potentials proposed, and r²SCAN+rVV10, optB88-vdW and RPBE are single points on those structures. optB88-vdW is close kin to rev-vdW-DF2, so their agreement shows little, and RPBE has no dispersion, so it binds large fragments too weakly. A star marks what is adsorbed. Each fragment is alone in its cell on a clean face, where a film that grows is crowded and rough. Energies are electronic, with no zero-point energy unless they say so. The slab is Ti24Si48, with its lowest 30 atoms held, in a cell of 1.36 nm² by 22.5 Å, with a dipole correction. Its k-mesh is 2×2 shifted for structures and 3×3 for energies, which are extrapolated from a Gaussian smearing of 0.2 eV. Each energy had a search for lower electronic states. rev-vdW-DF2's also tested for a magnet, and the other methods have spin only where it found one. Wavenumbers are with the slab held still, so by the reduced mass the stretch of a bond to one of its atoms is too low, by up to about half where that atom is much the lighter. Reactants and products are each at their lowest found, and apart, from runs that aren't among those timed here. Atoms count as bonded within 1.22 times the sum of their covalent radii plus 0.1 Å, and hollows of different stacking aren't told apart.", "search": "The learned potential PET-MAD began 18 scans and 40 guesses with the bonds half made, and refined the lowest, which it also tried at 24 other places. Another learned potential climbed from 32 copies of the lowest tops. DFT tried 3 of the lowest paths, and a lower one may exist. Moves between sites and conformers are taken to be faster than the step. One calculator jumped between all these structures, which is the likely cause of any warning on its trajectory's energy.", "known_errors": ["Against 15 barriers of small molecules on Ru, Rh, Ir and NiAl, derived from measurements (three are those of functionals that match molecular beams, one of them RPBE), the mean absolute error was 0.41 eV (46% of the mean size) in rev-vdW-DF2, 0.50 (55%) in r²SCAN+rVV10, 0.35 (39%) in optB88-vdW and 0.16 (18%) in RPBE. On average rev-vdW-DF2 put the 7 from the gas 0.56 eV (77%) too low, the 5 splittings on the surface 0.29 eV (31%) too low and the 3 recombinations 0.28 eV (22%) too high. In rev-vdW-DF2, 29 differences between them of over 0.2 eV (0.87 on average) were 58% off, and 86% had the right sign. So rev-vdW-DF2 missed our pass mark (0.2 eV and 25%, with differences under 50% off and 85% right in sign). RPBE met it. Trends between faces are barely tested. No measured case had a halogen, a precursor or a large ligand, or was on Mo or a silicide.", "A random 162 steps were searched again on PET-MAD alone, about three times as hard and from another seed. In rev-vdW-DF2 its top was over 0.1 eV lower (about 14% of a typical barrier) in 24, and that much higher in 11. Only 10 of the lower ones were converged saddles that lead to the products, and those were at most 0.5 eV lower.", "As a test of the program alone, VASP made r²SCAN+rVV10 single points on the same structures for 1099 steps of smaller fragments without spin. Its barriers differed from our DFT code's by a mean 0.004 eV (0.6% of their mean size), and by at most 0.03."], "outcome": "The top is a saddle that was converged on DFT's forces, with a negative curvature along its mode. DFT relaxations from its two sides gave the structures before and after it. Those could stop at 0.05 eV/Å, so either may be a shelf and no true minimum.", "top_above_the_reactants_eV": {"rev-vdW-DF2": 0.21, "r²SCAN+rVV10": 0.24, "optB88-vdW": 0.21, "RPBE": 0.14, "range": "0.10 eV, 50% of their mean size (0.03 eV without RPBE)"}, "reaction_energy_eV": {"rev-vdW-DF2": 0.07, "r²SCAN+rVV10": 0.06, "optB88-vdW": 0.11, "RPBE": 0.06, "range": "0.05 eV, of values near zero (0.05 eV without RPBE)", "signs": "agree"}, "rates": {"about": "By transition-state theory, at kT/h over the highest in free energy of the top and the two sides, with no tunnelling, diffusion or count of equivalent paths. Where two fragments meet, a constant is per site, and is to be multiplied by both coverages. The adsorbate's atoms vibrate harmonically on a rigid slab, with imaginary modes and those under 50 cm⁻¹ raised to that, which understates the entropy of what is loosely bound.", "°C": [200, 300, 400], "forward": {"rev-vdW-DF2_zero_point_change_to_the_top_eV": -0.01, "rev-vdW-DF2_prefactor_over_the_top_at_300_°C_per_s": "3.9e+12", "log10_rate_constant_per_s": {"rev-vdW-DF2": [10.5, 10.9, 11.2], "r²SCAN+rVV10": [10.2, 10.6, 10.9], "optB88-vdW": [10.4, 10.8, 11.1], "RPBE": [11.2, 11.4, 11.6], "range": [1.0, 0.8, 0.7], "range_without_RPBE": [0.3, 0.3, 0.3]}}, "backward": {"rev-vdW-DF2_zero_point_change_to_the_top_eV": 0.0, "rev-vdW-DF2_prefactor_over_the_top_at_300_°C_per_s": "2.6e+12", "log10_rate_constant_per_s": {"rev-vdW-DF2": [11.0, 11.2, 11.4], "r²SCAN+rVV10": [10.6, 10.9, 11.1], "optB88-vdW": [11.4, 11.6, 11.7], "RPBE": [11.6, 11.7, 11.8], "range": [1.0, 0.8, 0.7], "range_without_RPBE": [0.8, 0.7, 0.6]}}}, "in_rev-vdW-DF2": {"apart": {"SiBr2Cl*": "Si to 1 Si and 1 Ti", "SiBr2*": "Si to 2 Si and 1 Ti", "Cl*": "Cl to 1 Si and 1 Ti"}, "along_the_path": {"before": {"eV_against_the_top_on_the_structures_mesh": -0.19, "parting_Cl1–Si2_Å": 2.13, "bonded": "Si to 1 Si and 1 Ti"}, "top": {"eV_against_the_top_on_the_structures_mesh": 0.0, "parting_Cl1–Si2_Å": 2.8, "bonded": "Cl to 1 Si; Si to 1 Si and 1 Ti"}, "after": {"eV_against_the_top_on_the_structures_mesh": -0.03, "parting_Cl1–Si2_Å": 3.46, "bonded": "Cl to 1 Si; Si to 1 Si and 1 Ti"}}, "at_the_top": {"bonds_to_the_slab_Å": {"Cl1–Si(s)": [2.22], "Si2–Ti(s)": [2.48], "Si2–Si(s)": [2.62]}, "own_bonds_Å": {"Si2–Br3": 2.27, "Si2–Br4": 2.26}, "bader_charge_e": -0.81, "bader_charges_e": {"Cl1": -0.69, "Si2": 1.13, "Br3": -0.62, "Br4": -0.62}, "work_function_eV": {"clean": 4.68, "with_it": 5.09}, "d_band_centre_of_the_bonded_atoms_when_clean_eV": 1.13, "largest_move_of_a_slab_atom_Å": 0.27, "wavenumbers_cm-1": "66i 24 36 41 74 78 92 140 169 262 384 411", "structure_Å": "Cl1 0.00 0.00 2.29; Si2 -1.85 -1.94 1.48; Br3 -3.40 -0.97 2.82; Br4 -0.98 -3.57 2.78; Si(s) -0.44 0.38 0.15; Ti(s) -1.78 -1.62 -0.98; Si(s) -3.45 -3.38 -0.02"}}, "run_times": ["a search for a fragment's poses with the learned potential PET-MAD (76 atoms): 263 s on 16 vCPUs (AMD EPYC).", "a search for a step's saddles with the learned potential PET-MAD (76 atoms): 261 s on 16 vCPUs (AMD EPYC).", "rev-vdW-DF2 search for a saddle and its ends in our DFT code, with the learned potential PET-MAD choosing the steps (76 atoms): 452 s on 16 vCPUs (AMD EPYC).", "rev-vdW-DF2 relaxation of a slab in our DFT code (72 atoms): 25 s on 16 vCPUs (AMD EPYC).", "rev-vdW-DF2 single point on a slab in our DFT code, with a search for lower electronic states, 3 runs (72 to 76 atoms): 15 to 220 s each on 16 vCPUs (AMD EPYC).", "r²SCAN+rVV10 single point on a slab in our DFT code, with a search for lower electronic states, 2 runs (72 to 76 atoms): 68 to 103 s each on 16 vCPUs (AMD EPYC).", "optB88-vdW single point on a slab in our DFT code, with a search for lower electronic states, 2 runs (72 to 76 atoms): 23 to 39 s each on 16 vCPUs (AMD EPYC).", "RPBE single point on a slab in our DFT code, with a search for lower electronic states, 2 runs (72 to 76 atoms): 31 to 33 s each on 16 vCPUs (AMD EPYC).", "searches for saddles and their ends with a learned potential, and not DFT (76 atoms): 16 s on one shared H100.", "rev-vdW-DF2 force constants of an adsorbate by finite differences in our DFT code (76 atoms): 350 s on 16 vCPUs (AMD EPYC)."]}